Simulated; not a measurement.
{"formula": "Sr2NiIrIn4", "space_group": "Amm2", "property": "Mössbauer parameters", "of": {"nucleus": "193Ir"}, "method": {"name": "r²SCAN", "program": "dft", "known_error": "These runs use's own PAW data, which differ from the ground state's."}, "notes": ["Spin–orbit coupling is left out, which can move the gradients at and beside Ir and In. In our tests it moved some heavy elements' by next to nothing, and Bi's in Bi₂Se₃ by over half."], "values": {"sites": {"Ir": {"isomer_shift_mm_per_s": 0.09, "quadrupole_splitting_mm_per_s": 2.36, "Vzz_1e21_V_per_m2": 15.3, "asymmetry": 0.01, "Vzz_axis": "along c (towards a neighbouring Sr)"}}}, "structure": {"cell": {"a": 7.841, "b": 4.391, "c": 11.092}, "sites": [["Sr", "2a", 0, 0, 0], ["Sr", "2b", 0.5, 0, 0.1119], ["Ni", "2a", 0, 0, 0.2741], ["Ir", "2b", 0.5, 0, 0.8347], ["In", "4c", 0.1902, 0, 0.7134], ["In", "4c", 0.2993, 0, 0.3935]], "relaxed_in": "r²SCAN", "starting_structure": "a calculated one from the Open Quantum Materials Database"}, "ground_state": {"method": "r²SCAN", "program": "dft", "energy_above_hull_meV_per_atom": 31, "magnetic_order": "none"}, "notes_on_the_results": {"notes": ["The parameters are for atoms at rest. Velocities are for the γ ray of 73 keV. The splitting has the sign of eQVzz, for the ground level's tabulated quadrupole moment Q of +751 mb (Stone, IAEA, INDC(NDS)-0833, 2021).", "By Löwdin's projections in the DFT code, Ir's d orbitals hold 8.27 electrons, and dxy + dx²−y² − (dxz + dyz)/2 − dz² is −0.13, with z along the axis of Vzz. These counts move charge from anions to cations, so they compare only between sites with like neighbours, and to about 0.03 electron. A positive imbalance makes Vzz more positive, but uneven p orbitals, which aren't counted, often outweigh it.", "The isomer shift is against Ir metal, from the density at the nucleus by a straight line that is fitted to the measured shifts of 7 sites. So few sites make the known error itself unsure, and five of them are complex ions, which we calculated in salts of our own choice."]}, "run_times": {"this_property": ["r²SCAN single point with electric field gradients (8 atoms, 2,160 k-points): 2.5 min on 4 vCPUs (Intel Xeon).", "r²SCAN single point with electric field gradients on a coarser k-mesh as a check (8 atoms, 960 k-points): 85 s on 4 vCPUs (Intel Xeon).", "r²SCAN single point (8 atoms, 540 k-points): 70 s on 4 vCPUs (AMD EPYC).", "Together these used 20 vCPU-minutes."]}}